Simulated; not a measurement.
{"material": "amorphous Y₀.₈Ti₀.₂O₁.₆ on InAlAs₂", "family": "amorphous insulators on silicon, germanium and other cubic channels", "design": {"channel": "InAlAs2", "host": "Y", "guest": "Ti", "share": 0.2, "nitrogen": 0}, "what": "one cell of amorphous Y₀.₈Ti₀.₂O₁.₆", "formula": "Ti8Y32O64", "method": "Quenched from the melt with the learned potential PET-MAD, which also gave the vibrations, and relaxed with its cell in r²SCAN (our DFT code). The gap with vibrations is from one snapshot, so its difference from the gap at rest is noisy. A gap is at Γ. It passes over one filled level for every 20 anions, and up to as many empty ones that are spread over fewer than ten atoms. The optical permittivity is from r²SCAN in VASP.", "check_against_measurements": {"summary": "This method failed its check, against internal photoemission from one group on 12 channels and photoemission from seven groups on silicon. Between channels, a change in the insulator's conduction edge over the channel's valence edge was 0.68 eV off (root mean square), where 0.5 was allowed and predicting no change gives 0.70. A change of insulator was 0.69 eV off for electrons, against 0.64, and 0.87 for holes, against 0.92. Without silica, both were about twice as far off as predicting no change. Against internal photoemission, the conduction edges of insulators other than silica lay 0.5 eV too low on silicon, on average, and 0.5 eV too high on germanium. Barriers for holes were 0.7 eV too high on average, and Al₂O₃'s and HfO₂'s on silicon 0.9 to 2.3 eV too high. Nine of the alloy channels weren't compared, SiGe among them. The channel's gap, which the barrier for electrons subtracts, is unchecked, as are the density, the permittivity and the bonds.", "properties": {}}, "caveats": ["By our own rule, a cell is partly crystallised if its cations' strongest Bragg peak is over half a perfect crystal's. Glassy ones have 0.15 to 0.4 of it, and some lie between.", "The hybrid's gaps of these glasses can miss those of real films by about 2 eV either way. Silica's is 9.9 eV against a measured 8.9 (Afanas'ev and Stesmans, 2000)."], "quench_ps": 13.8, "partly_crystallised": false, "density_g_cm3": 4.647, "optical_permittivity_zz": 3.869, "gap_ev": {"r2scan": 3.929, "hse06": 5.152, "dielectric_dependent_pbe0": 5.793, "dielectric_dependent_pbe0_with_vibrations": 5.729}, "cations": {"Ti": {"anions_around": 5.25, "median_bond_angstrom": 1.903}, "Y": {"anions_around": 6.344, "median_bond_angstrom": 2.29}}, "largest_force_left_ev_angstrom": 0.025, "structure_from_learned_potential": {"lattice_angstrom": [[11.614, 0.0, 0.0], [0.0, 11.614, 0.0], [0.0, 0.0, 11.614]], "sites_fractional": [["O", 0.268, 0.175, 0.6093], ["Y", 0.5554, 0.2267, 0.3841], ["Y", 0.3721, 0.9964, 0.3634], ["Y", 0.7737, 0.0236, 0.8856], ["O", 0.9688, 0.7951, 0.5795], ["O", 0.1428, 0.8483, 0.7248], ["O", 0.5589, 0.386, 0.9706], ["Y", 0.8287, 0.3195, 0.3006], ["Ti", 0.4489, 0.2931, 0.8949], ["Y", 0.4019, 0.8044, 0.1368], ["O", 0.0241, 0.3811, 0.4942], ["O", 0.5854, 0.8702, 0.1614], ["Y", 0.9565, 0.4544, 0.6754], ["Y", 0.339, 0.4311, 0.3875], ["O", 0.2452, 0.623, 0.8897], ["O", 0.3312, 0.3975, 0.5737], ["O", 0.7794, 0.8877, 0.4706], ["O", 0.3718, 0.2107, 0.3626], ["Y", 0.8784, 0.9607, 0.6113], ["O", 0.4605, 0.1695, 0.7969], ["Y", 0.1544, 0.4134, 0.1434], ["Ti", 0.5724, 0.79, 0.8377], ["O", 0.5331, 0.4268, 0.3636], ["O", 0.0238, 0.8107, 0.3053], ["O", 0.497, 0.7688, 0.7069], ["Y", 0.8822, 0.7342, 0.4218], ["O", 0.5216, 0.2113, 0.5824], ["Y", 0.8718, 0.722, 0.8763], ["O", 0.0229, 0.3211, 0.0173], ["Y", 0.6897, 0.4852, 0.8397], ["O", 0.7241, 0.4201, 0.1558], ["O", 0.0746, 0.6023, 0.6812], ["Y", 0.3456, 0.2125, 0.1752], ["O", 0.8921, 0.8969, 0.7925], ["O", 0.6781, 0.6754, 0.8804], ["O", 0.1649, 0.4893, 0.3192], ["O", 0.1784, 0.0407, 0.4007], ["Y", 0.2402, 0.5072, 0.7293], ["O", 0.9658, 0.4373, 0.2361], ["O", 0.7269, 0.0708, 0.684], ["O", 0.6089, 0.9389, 0.8315], ["Y", 0.2044, 0.6933, 0.3344], ["Y", 0.0817, 0.1936, 0.4665], ["O", 0.4041, 0.0311, 0.1169], ["Y", 0.9187, 0.8205, 0.1368], ["O", 0.7871, 0.8756, 0.0104], ["Ti", 0.015, 0.492, 0.3871], ["O", 0.2383, 0.8715, 0.9609], ["O", 0.6488, 0.1445, 0.9807], ["Ti", 0.6955, 0.2818, 0.054], ["O", 0.0276, 0.7762, 0.9805], ["O", 0.5193, 0.637, 0.1419], ["Y", 0.5224, 0.0222, 0.6791], ["O", 0.7812, 0.3512, 0.9428], ["O", 0.1626, 0.229, 0.1864], ["O", 0.7233, 0.2973, 0.4534], ["O", 0.1641, 0.0957, 0.852], ["O", 0.4379, 0.8226, 0.3372], ["O", 0.0554, 0.6332, 0.446], ["Y", 0.5898, 0.0527, 0.1404], ["O", 0.6789, 0.4416, 0.6608], ["O", 0.3474, 0.6096, 0.4118], ["O", 0.033, 0.0681, 0.5931], ["O", 0.607, 0.6886, 0.4722], ["O", 0.4646, 0.7843, 0.9465], ["Y", 0.7252, 0.2524, 0.6344], ["Y", 0.6734, 0.7232, 0.0905], ["Y", 0.5276, 0.4569, 0.1684], ["Y", 0.0642, 0.9417, 0.8863], ["O", 0.569, 0.0427, 0.3345], ["O", 0.3824, 0.3789, 0.7849], ["Ti", 0.1617, 0.6804, 0.0088], ["Y", 0.3164, 0.7822, 0.8053], ["O", 0.3399, 0.2375, 0.9848], ["Ti", 0.1119, 0.9434, 0.2893], ["O", 0.2874, 0.6733, 0.6508], ["Y", 0.4191, 0.7424, 0.5206], ["O", 0.9435, 0.0895, 0.9444], ["O", 0.5562, 0.2464, 0.1792], ["O", 0.8465, 0.6507, 0.0538], ["Ti", 0.3821, 0.2686, 0.6462], ["Y", 0.0315, 0.2363, 0.8449], ["O", 0.2464, 0.6799, 0.1411], ["Y", 0.8986, 0.4712, 0.0467], ["O", 0.0753, 0.5558, 0.0417], ["O", 0.7983, 0.2028, 0.15], ["O", 0.2084, 0.8153, 0.4932], ["O", 0.8462, 0.5334, 0.4265], ["O", 0.0345, 0.9814, 0.1562], ["O", 0.105, 0.3821, 0.7548], ["Y", 0.2203, 0.9885, 0.6131], ["O", 0.7778, 0.7638, 0.2563], ["O", 0.3562, 0.9645, 0.7583], ["O", 0.8882, 0.2815, 0.7166], ["Y", 0.6315, 0.8482, 0.3547], ["Y", 0.6609, 0.5123, 0.4796], ["Ti", 0.1142, 0.736, 0.6063], ["O", 0.4126, 0.9524, 0.5376], ["O", 0.8687, 0.5391, 0.8285], ["O", 0.3451, 0.4036, 0.1867], ["Y", 0.9919, 0.1642, 0.1298], ["O", 0.9599, 0.1886, 0.3285], ["O", 0.2442, 0.8858, 0.2459], ["Y", 0.3272, 0.0465, 0.923]]}, "structure_after_r2scan": {"lattice_angstrom": [[11.619, 0.256, -0.322], [0.256, 11.482, -0.188], [-0.322, -0.188, 11.405]], "sites_fractional": [["O", 0.3198, 0.1061, 0.5967], ["Y", 0.5748, 0.2106, 0.3898], ["Y", 0.3385, 0.9981, 0.4212], ["Y", 0.7714, 0.037, 0.899], ["O", 0.0154, 0.8629, 0.563], ["O", 0.1487, 0.8441, 0.7478], ["O", 0.5372, 0.3878, 0.9925], ["Y", 0.8039, 0.2818, 0.2503], ["Ti", 0.4554, 0.2691, 0.906], ["Y", 0.3781, 0.8524, 0.1416], ["O", 0.027, 0.3894, 0.49], ["O", 0.5697, 0.8553, 0.1848], ["Y", 0.9268, 0.4816, 0.6536], ["Y", 0.3338, 0.4299, 0.4047], ["O", 0.2465, 0.602, 0.9107], ["O", 0.3044, 0.3602, 0.5771], ["O", 0.7773, 0.8748, 0.5041], ["O", 0.3961, 0.1695, 0.3577], ["Y", 0.8683, 0.9648, 0.6405], ["O", 0.4412, 0.148, 0.7857], ["Y", 0.1472, 0.3959, 0.1567], ["Ti", 0.5569, 0.7844, 0.8464], ["O", 0.5279, 0.4097, 0.384], ["O", 0.0373, 0.8663, 0.3018], ["O", 0.4983, 0.6693, 0.7396], ["Y", 0.9078, 0.7681, 0.4213], ["O", 0.537, 0.2153, 0.5865], ["Y", 0.872, 0.7178, 0.8646], ["O", 0.0214, 0.3283, 0.9901], ["Y", 0.6502, 0.5188, 0.7949], ["O", 0.7564, 0.4045, 0.0929], ["O", 0.9846, 0.6653, 0.6986], ["Y", 0.3259, 0.1698, 0.1798], ["O", 0.8917, 0.8974, 0.8161], ["O", 0.6804, 0.6837, 0.8949], ["O", 0.1599, 0.5008, 0.3228], ["O", 0.1278, 0.0702, 0.4294], ["Y", 0.2508, 0.4772, 0.741], ["O", 0.9572, 0.4117, 0.245], ["O", 0.7291, 0.0894, 0.7048], ["O", 0.6436, 0.9086, 0.8144], ["Y", 0.2216, 0.7214, 0.3551], ["Y", 0.9755, 0.2064, 0.4783], ["O", 0.4274, 0.0297, 0.0868], ["Y", 0.9171, 0.8391, 0.1364], ["O", 0.7623, 0.9233, 0.0505], ["Ti", 0.0098, 0.4966, 0.3821], ["O", 0.255, 0.8812, 0.9672], ["O", 0.5893, 0.1617, 0.9601], ["Ti", 0.6824, 0.2943, 0.9966], ["O", 0.0346, 0.7678, 0.9774], ["O", 0.6213, 0.5764, 0.2327], ["Y", 0.5468, 0.0174, 0.6824], ["O", 0.7046, 0.33, 0.844], ["O", 0.1445, 0.2088, 0.1813], ["O", 0.7713, 0.2621, 0.4407], ["O", 0.1745, 0.0821, 0.8177], ["O", 0.3887, 0.8259, 0.3347], ["O", 0.0723, 0.6555, 0.4659], ["Y", 0.6191, 0.0348, 0.1358], ["O", 0.7092, 0.471, 0.6245], ["O", 0.3513, 0.6088, 0.4406], ["O", 0.001, 0.0971, 0.6309], ["O", 0.5961, 0.6992, 0.4808], ["O", 0.4749, 0.7693, 0.9742], ["Y", 0.7242, 0.2722, 0.6464], ["Y", 0.6742, 0.7108, 0.1169], ["Y", 0.5188, 0.4288, 0.1861], ["Y", 0.0719, 0.9432, 0.9054], ["O", 0.6392, 0.0452, 0.3226], ["O", 0.41, 0.3641, 0.7798], ["Ti", 0.1583, 0.6684, 0.0263], ["Y", 0.3086, 0.7554, 0.8238], ["O", 0.337, 0.2294, 0.9833], ["Ti", 0.0897, 0.0175, 0.2764], ["O", 0.2433, 0.6481, 0.6653], ["Y", 0.4308, 0.744, 0.5508], ["O", 0.9487, 0.1062, 0.8996], ["O", 0.6119, 0.258, 0.2035], ["O", 0.8536, 0.6699, 0.0542], ["Ti", 0.3918, 0.2391, 0.6428], ["Y", 0.0362, 0.2334, 0.7986], ["O", 0.2413, 0.7118, 0.1578], ["Y", 0.9036, 0.483, 0.0199], ["O", 0.0764, 0.5529, 0.071], ["O", 0.7878, 0.1765, 0.0693], ["O", 0.2533, 0.8481, 0.518], ["O", 0.8662, 0.568, 0.4367], ["O", 0.032, 0.9885, 0.1039], ["O", 0.0904, 0.4078, 0.7471], ["Y", 0.1626, 0.9927, 0.6232], ["O", 0.7929, 0.783, 0.2647], ["O", 0.4198, 0.897, 0.7699], ["O", 0.902, 0.2955, 0.6635], ["Y", 0.6224, 0.8621, 0.3789], ["Y", 0.6674, 0.5405, 0.431], ["Ti", 0.0993, 0.7306, 0.6249], ["O", 0.5025, 0.9308, 0.5205], ["O", 0.8475, 0.527, 0.8325], ["O", 0.3367, 0.375, 0.2068], ["Y", 0.9817, 0.1709, 0.0811], ["O", 0.9466, 0.1441, 0.2838], ["O", 0.2426, 0.994, 0.2402], ["Y", 0.3447, 0.0335, 0.9013]]}, "run_times": ["r²SCAN and HSE06 on the channel's crystal in our DFT code (8 atoms): 322 s on 16 vCPUs (Intel Xeon).", "melt, quench and vibrations of the glass with PET-MAD, 6 runs (104 atoms): 2,164 to 2,673 s each on 4 vCPUs (AMD EPYC).", "r²SCAN relaxation of the glass in our DFT code, 6 runs (104 atoms): 203 to 1,506 s each on 16 vCPUs (AMD EPYC, Intel Xeon).", "levels of the glass in our DFT code, once with HSE06 and twice with dielectric-dependent PBE0, 6 runs (104 atoms): 273 to 730 s each on 16 vCPUs (AMD EPYC, Intel Xeon).", "melt and quench of the insulator on the channel with PET-MAD, 10 runs (243 atoms): 545 to 1,285 s each on 16 vCPUs (AMD EPYC, Intel Xeon).", "r²SCAN relaxation of the stack in our DFT code, 10 runs (243 atoms): 254 to 771 s each on 16 vCPUs (AMD EPYC, Intel Xeon)."]}